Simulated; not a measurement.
{"material": "amorphous Ge₅₀Se₂₇Te₂₃", "nominal_atomic_percent": {"Ge": 50.0, "Se": 27.0, "Te": 23.0}, "how_its_cells_were_made": "A learned potential (a NEP) cooled 6 melts of about 100 atoms (starting temperature 1200 K) at 0.7 K/ps, under 0.3 GPa, and another, PET-MAD, annealed them. VASP, in r²SCAN+rVV10 without spin, then relaxed each glass's atoms and volume at 0 K. The melts were cooled under a load, which was chosen to bring six trial glasses near their measured densities. So fast a quench leaves more disorder than a real glass has, and the composition may really crystallise or unmix.", "cell": "Number 4 of 6. One cell's values scatter about the glass's.", "atoms_in_the_cell": {"Ge": 50, "Se": 27, "Te": 23}, "structure": {"method": "A learned potential's quench, last relaxed in r²SCAN+rVV10 by our DFT code.", "cubic_cell_side_angstrom": 14.063, "positions_angstrom": {"Ge": [[4.96, 8.11, 2.85], [11.56, 1.1, 6.09], [4.07, 3.28, 5.12], [10.22, 12.93, 1.15], [5.6, 3.25, 7.12], [2.53, 10.43, 5.11], [10.26, 9.57, 4.74], [8.97, 0.49, 12.29], [2.0, 12.38, 11.89], [11.71, 12.14, 11.93], [5.2, 1.29, 4.07], [2.43, 6.74, 11.52], [0.92, 12.86, 3.58], [13.02, 2.89, 2.15], [7.17, 10.48, 0.05], [0.1, 9.84, 13.35], [3.52, 7.54, 7.14], [12.32, 6.97, 5.46], [8.45, 8.22, 3.19], [11.79, 1.19, 3.53], [9.16, 3.4, 8.32], [5.62, 0.53, 7.5], [11.81, 6.5, 1.26], [9.44, 5.21, 10.09], [4.04, 3.33, 0.93], [2.58, 3.35, 9.6], [1.65, 2.67, 4.68], [10.76, 13.83, 8.85], [0.06, 8.45, 6.58], [5.58, 13.47, 11.0], [6.76, 7.23, 12.05], [13.59, 2.94, 8.11], [13.02, 2.08, 10.48], [3.82, 9.75, 13.72], [10.3, 10.14, 8.36], [6.58, 4.77, 2.79], [7.64, 0.46, 3.73], [2.39, 0.97, 10.67], [1.72, 12.15, 1.23], [9.21, 9.23, 0.84], [1.25, 10.48, 8.87], [1.67, 6.95, 1.32], [4.83, 4.25, 9.24], [6.18, 3.0, 10.88], [5.74, 10.79, 5.44], [1.7, 1.04, 2.79], [13.44, 4.14, 12.42], [8.28, 4.08, 4.53], [11.2, 8.11, 11.77], [8.7, 12.36, 6.03]], "Se": [[1.44, 7.95, 8.59], [6.84, 6.91, 1.62], [6.52, 3.16, 1.04], [1.98, 4.26, 11.76], [4.14, 13.81, 5.52], [0.11, 12.56, 13.57], [3.77, 13.61, 9.14], [1.57, 9.64, 1.4], [3.65, 12.47, 13.81], [0.72, 1.98, 0.81], [11.25, 0.21, 13.34], [1.29, 4.53, 7.92], [12.56, 13.04, 2.94], [7.15, 1.06, 9.84], [6.57, 8.37, 4.84], [5.48, 10.35, 1.8], [4.19, 4.95, 3.35], [9.79, 7.1, 13.86], [10.95, 11.54, 6.19], [2.02, 9.85, 11.67], [4.01, 10.02, 7.2], [8.06, 12.09, 3.74], [0.41, 10.89, 6.39], [10.57, 1.96, 10.12], [11.03, 10.6, 0.19], [7.23, 11.21, 7.43], [4.0, 0.92, 2.01]], "Te": [[9.47, 1.67, 2.26], [7.47, 13.09, 0.2], [8.79, 7.82, 10.22], [8.47, 0.91, 6.25], [4.5, 1.63, 12.43], [10.11, 7.87, 6.84], [0.39, 1.02, 6.38], [1.95, 7.72, 4.8], [4.94, 6.78, 9.99], [11.41, 3.79, 6.73], [13.91, 6.86, 13.37], [9.93, 5.98, 3.67], [0.16, 4.62, 3.77], [12.53, 8.98, 3.61], [13.32, 13.53, 9.86], [12.02, 5.7, 10.53], [7.22, 5.26, 6.67], [8.08, 4.25, 12.19], [12.66, 9.9, 9.66], [9.26, 12.31, 10.71], [11.32, 3.94, 0.45], [6.01, 9.95, 11.79], [3.89, 6.72, 13.84]]}}, "density": {"method": "The volume that VASP's r²SCAN+rVV10 gave after the learned potential's quench.", "known_error": "It was about 4% under the measured density in 32 chalcogenide glasses and films.", "g_per_cm3": 5.19}, "thermal_conductivity": {"method": "Calculated by the harmonic theory of Allen and Feldman, in r²SCAN+rVV10 without spin, by our plane-wave PAW DFT code. That relaxed the cell's atoms again at its volume, to 0.003 eV/Å, and found its force constants by perturbation theory, at 300 eV and Γ. They were interpolated to 4×4×4 wavevectors. The long-ranged forces of the Born charges are left out in this cell, where the filled and empty levels at that k-point, which may be a defect's, lie within 0.5 eV, and the levels there are smeared by 0.05 eV. A mode's diffusivity sums its couplings to the others by the heat flux, and we gave that sum's delta function a Gaussian's standard deviation of 0.38 meV, which is four spacings of the lower half of the modes. The modes have Bose–Einstein statistics, and the structure is frozen at every temperature. Anharmonicity, the long free paths of sound waves, any electrons' heat and a film's interfaces are left out.", "known_error": "It usually reads low, and it failed its check on changes. For about 35 chalcogenide glasses and films at room temperature, it gave a median of about 0.75 of the measured value, and 0.6 to 1.15 for eight in ten. Most bulk selenides read about 0.7, as did Ge₂Sb₂Te₅, the best-measured film, while one laboratory's films and two Te-rich glasses mostly read high. It followed the changes among bulk Ge–Ga–Se glasses, but among like tellurides it did worse than assuming none. Other temperatures are unchecked, and many such glasses soften or crystallise below 600 K.", "at_300_k_w_per_m_k": 0.19, "along_x_y_and_z_at_300_k_w_per_m_k": [0.218, 0.17, 0.181], "by_temperature_w_per_m_k": {"100 K": 0.173, "150 K": 0.183, "200 K": 0.187, "250 K": 0.189, "300 K": 0.19, "400 K": 0.191, "500 K": 0.192, "600 K": 0.192}}, "run_times": ["r²SCAN+rVV10 relaxation, perturbation theory and Allen–Feldman sums in our DFT code (100 atoms): 909 s on 16 vCPUs (AMD EPYC)."]}